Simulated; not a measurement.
{"formula": "Na2Ba2B10O17(OH)2", "space_group": "C2", "property": "refractive index and optical absorption", "method": {"name": "r²SCAN by independent particles, moved to HSE06's gap, without excitons, local fields, phonons or spin–orbit coupling", "program": "dft", "known_error": "In our tests on 54 crystals with direct gaps over 1.2 eV, it missed the refractive index measured below the gap by 3% on average, while Abbe numbers were about a quarter too high, and absorption near the edge was often only half the measured."}, "notes": ["The onsets share the error of HSE06's gap. In our tests on 19 crystals other than halides to which it gave over 6 eV, HSE06 missed the measured gap, mostly an edge of absorption, by 0.65 eV on average, and was usually too narrow.", "The remaining notes are on the crystal's structure and ground state.", "The gap in r²SCAN is typically 20 to 30% too narrow, by our tests."], "values": {"refractive_index_at_long_wavelengths": 1.62, "electronic_permittivity": 2.63, "refractive_index_at_589_nm": 1.63, "refractive_index_at_589_nm_by_polarisation": {"at 32° from c": 1.62, "along b": 1.62, "at 28° from a": 1.65}, "birefringence_at_long_wavelengths": 0.024, "birefringence_at_589_nm": 0.025, "abbe_number": 82, "onset_of_direct_absorption_at_1_per_μm_eV": 7.53, "onset_above_band_gap_eV": 0.91, "onset_of_direct_absorption_at_10_per_μm_eV": 8.56, "direct_absorption_at_589_nm_per_μm": 0, "efficiency_of_an_ideal_solar_cell_0.5_μm_thick_by_direct_absorption_percent": 0.0}, "structure": {"cell": {"a": 11.452, "b": 6.678, "c": 9.339, "beta": 93.68}, "sites": [["Na", "2a", 0, -0.0026, 0], ["Na", "2a", 0, 0.4821, 0], ["Ba", "4c", 0.1685, 0.1899, 0.3934], ["H", "4c", 0.2119, 0.8559, 0.828], ["B", "4c", 0.0325, 0.5194, 0.6735], ["B", "4c", 0.0521, 0.8854, 0.6365], ["B", "4c", 0.1173, 0.7515, 0.23], ["B", "4c", 0.1637, 0.2086, 0.7245], ["B", "4c", 0.2485, 0.2507, 0.9721], ["O", "2b", 0, 0.9582, 0.5], ["O", "4c", 0.0295, 0.9024, 0.2491], ["O", "4c", 0.066, 0.3236, 0.6517], ["O", "4c", 0.069, 0.5475, 0.2591], ["O", "4c", 0.0942, 0.6741, 0.6232], ["O", "4c", 0.1404, 0.7506, 0.0718], ["O", "4c", 0.1501, 0.2236, 0.8834], ["O", "4c", 0.1588, 0.001, 0.6759], ["O", "4c", 0.2257, 0.7962, 0.3131], ["O", "4c", 0.2285, 0.2788, 0.1146]], "relaxed_in": "r²SCAN", "starting_structure": "a measured one from the Crystallography Open Database"}, "ground_state": {"method": "r²SCAN", "program": "dft", "energy_above_hull_meV_per_atom": 0, "magnetic_order": "none"}, "notes_on_the_results": {"notes": ["Every transition is moved up by 1.15 eV, which makes the least direct gap 6.62 eV, as in HSE06. That is also its band gap.", "The transition across r²SCAN's least direct gap, at Γ, is weak: its Kane energy 2|p|²/m is 0.01 eV, as a mean over polarisations. The first transition at that point whose mean Kane energy is 1 eV or more lies 1.07 eV higher.", "Direct absorption that is under 1 per μm, but can still matter in a thick piece, begins at the least direct gap of 6.62 eV.", "Some polarisation reaches 1 per μm at 7.44 eV, and at 7.67 eV all of them do, a spread of 0.23 eV. The first polarisation lies at 23° from c and the last perpendicular to the bc plane, 65° apart.", "Up to 14 eV, the mean ε₂, smoothed, has a peak of 2.6 at 10.7 eV."]}, "run_times": {"this_property": ["HSE06 single point with band energies (35 atoms, 18 k-points, bands at 4 k-points): 40 s on 16 vCPUs (AMD EPYC).", "r²SCAN single point with independent-particle optics, 2 runs (35 atoms, 48 k-points): 19 s (1 k-point for the optics, 68 empty bands) and 4.4 min (96 empty bands) on 16 vCPUs (AMD EPYC).", "Together these used 86 vCPU-minutes."]}}